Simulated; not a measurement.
{"formula": "Mg5Cu4", "space_group": "C2/m", "property": "orbital make-up of the electronic states", "method": {"name": "r²SCAN, with Löwdin's projections of the states", "program": "our DFT code", "known_error": "In our tests on 61 crystals, our DFT code and VASP agreed within 0.05 eV on a centre and 1 point on a share nine times in ten, but another choice of orbitals often changes a share by 10 to 60% of itself, and typically moves a centre by 0.1 eV, or by 0.3 for an early metal's d and 0.7 for a metal's p."}, "notes": ["Our DFT code projects the states on free atoms' orbitals, made orthogonal by Löwdin's method, and our own script averages over energy, so counts and shares are approximate.", "A shell's centre is the mean energy of the middle 80% of its filled states, over all its element's atoms, and its marks are the means around their 10% and 90% points. Its count includes its share of the bonds, so a formally empty shell has one too.", "Energies are from the Fermi level, and states are counted down to −12 eV. A shell may have gaps between its marks, so its centre is a mean and needn't be a level. Weight in a distant band can pull a mark far out, and the centre too.", "Densities of states are of both spins, and are converged to about 5%, except beside narrow peaks and in dips. Those at the Fermi level are averaged over about 0.1 eV, so beside a steep edge they take in its tail."], "caution": "Some of these results are doubtful; see the notes after them.", "values": {"filled_shells": {"Cu 3d": {"electrons_per_atom": 9.9, "centre_eV": -3.16, "lower_mark_eV": -3.9, "upper_mark_eV": -2.4}}, "states_at_the_fermi_level_per_eV_per_atom": 0.24, "mean_states_per_eV_per_atom_in_ranges_from_the_fermi_level": {"−1.5 to 0 eV": 0.35, "−0.3 to 0 eV": 0.28, "0 to 0.3 eV": 0.24, "0 to 1.5 eV": 0.25}, "shares_at_the_fermi_level_percent": {"Cu 3d": 8, "the rest": 92}, "states_at_the_fermi_level_per_eV_per_atom_of_its_element": {"Cu 3d": 0.046}}, "structure": {"cell": {"a": 9.602, "b": 4.444, "c": 8.251, "beta": 125.05}, "sites": [["Mg", "2a", 0, 0, 0], ["Mg", "4i", 0.1271, 0, 0.4454], ["Mg", "4i", 0.2419, 0, 0.8736], ["Cu", "4i", 0.3548, 0, 0.3481], ["Cu", "4i", 0.5347, 0, 0.2279]], "relaxed_in": "r²SCAN", "starting_structure": "a calculated one from the Alexandria database"}, "ground_state": {"method": "r²SCAN", "program": "our DFT code", "energy_above_hull_meV_per_atom": 64, "magnetic_order": "none"}, "notes_on_the_results": {"notes": ["Within 1.5 eV of the Fermi level the density of states, per eV and atom and averaged over about 0.1 eV, is highest (0.38) at the lower end of that range. Within 1.5 eV of the Fermi level it is lowest (0.23) at +0.10 eV.", "The rest of the states lies in shells that aren't named, such as most elements' outer s, or in no orbital, as between the atoms. At the Fermi level it is so large that the named shells are a poor description. Most metals' empty p shells aren't projected on, so their neighbours' counts and shares take in part of that weight.", "The remaining notes are on the crystal's structure and ground state.", "The crystal's relaxation moved far from the starting structure."]}, "run_times": {"this_property": ["Our DFT code, r²SCAN single point with density of states (9 atoms, 9×9×9 k-mesh, 17×17×17 k-mesh for the density of states): 1.7 min on 16 vCPUs (Intel Xeon)."]}}